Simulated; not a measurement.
{"formula": "Ag3PdF7", "space_group": "Cm", "property": "electronic permittivity and Born charges", "method": {"name": "HSE06 perturbation theory, with the ions held, on the structure from r²SCAN", "program": "dft", "known_error": "In our tests of HSE06 on 19 crystals without moments, the electronic permittivity was typically 2% from the measured one, and at worst 35% too low."}, "notes": ["The indices and the reflectance, at normal incidence, hold well below the gap and above the vibrations, and the polarisability is by Clausius and Mossotti's relation. A single permittivity is a mean over directions, and the single index and the reflectance follow from the mean electronic permittivity. The principal indices are listed lowest first, and the birefringence is their spread.", "Tensors have x along a and y in the plane of a and b, and a Born tensor is that of the atom at its site's listed position, with a row for each direction of the field. An element's sites are numbered in the structure's order.", "The structure's stability wasn't tested in HSE06.", "The remaining notes are on the crystal's structure and ground state.", "r²SCAN puts Cu's and Ag's filled d levels too high, so such a compound's gap is typically 1 to 2 eV too narrow, and can close."], "caution": "Some of these results are doubtful; see the notes after them.", "structure": {"cell": {"a": 7.78, "b": 7.771, "c": 5.798, "beta": 118.3}, "sites": [["Ag", "2a", 0, 0, 0], ["Ag", "4b", 0.0012, 0.2366, 0.406], ["Pd", "2a", 0.4944, 0, -0.0852], ["F", "2a", 0.3564, 0, 0.1218], ["F", "2a", 0.6437, 0, 0.7268], ["F", "2a", 0.98, 0, 0.602], ["F", "4b", 0.1586, 0.3161, 0.1444], ["F", "4b", 0.3318, 0.1788, 0.6825]], "relaxed_in": "r²SCAN", "starting_structure": "a calculated one from the Alexandria database"}, "values": {"electronic_permittivity": 4.14, "refractive_index": 2.04, "principal_refractive_indices": [1.892, 1.903, 2.286], "birefringence": 0.394, "reflectance_below_the_gap": 0.116, "electronic_polarisability_Å3_per_formula_unit": 18.8, "electronic_permittivity_tensor": [[4.35, 0, 0.82], [0, 3.62, 0], [0.82, 0, 4.46]], "born_charges_e": [{"site": "Ag1", "mean": 1.43, "tensor": [[1.47, 0, -0.09], [0, 1.43, 0], [-0.17, 0, 1.38]]}, {"site": "Ag2", "mean": 1.2, "tensor": [[1.07, 0.2, -0.11], [0.16, 1.24, -0.17], [-0.32, -0.31, 1.3]]}, {"site": "Pd", "mean": 3.0, "tensor": [[2.39, 0, -0.24], [0, 3.4, 0], [-0.31, 0, 3.21]]}, {"site": "F1", "mean": -0.98, "tensor": [[-1.29, 0, 0.64], [0, -0.74, 0], [0.61, 0, -0.91]]}, {"site": "F2", "mean": -1.05, "tensor": [[-1.57, 0, 0.62], [0, -0.64, 0], [0.33, 0, -0.93]]}, {"site": "F3", "mean": -1.09, "tensor": [[-1.03, 0, 0.23], [0, -0.92, 0], [0.25, 0, -1.31]]}, {"site": "F4", "mean": -1.06, "tensor": [[-0.67, 0.53, -0.34], [0.02, -1.39, 0.63], [-0.12, 1.01, -1.11]]}, {"site": "F5", "mean": -0.8, "tensor": [[-0.38, 0.38, -0.13], [0.01, -1.12, 0.5], [0.09, 0.72, -0.91]]}]}, "ground_state": {"method": "r²SCAN", "program": "dft", "energy_above_hull_meV_per_atom": 29, "magnetic_order": "none"}, "notes_on_the_results": {"notes": ["Where the gap without exact exchange is narrow or closed, as it is here, HSE06's electronic permittivity can be far off.", "The remaining notes are on the crystal's structure and ground state.", "The crystal's relaxation moved far from the starting structure."]}, "run_times": {"this_property": ["HSE06 single point (11 atoms, 48 k-points): 36 s on 16 vCPUs (Intel Xeon).", "HSE06 DFPT permittivity and Born charges with their ground state (11 atoms, 48 k-points, further k-points of its own for the field's response): 3.5 min on 16 vCPUs (Intel Xeon).", "Together these used 65 vCPU-minutes."]}}